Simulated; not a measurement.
{"formula": "PbMgMn2F8", "space_group": "Cmmm", "property": "relaxed structure and formation energy", "method": {"name": "r²SCAN+U (U = 1.7 eV on Mn)", "program": "dft", "known_error": "On oxides and halides with a U in our tests, it missed measured formation enthalpies by 0.03 eV per atom and volumes by 1% on average. Its competing phases and elements may have used any of our builds. Put on one zero, their energies agreed within 0.13 meV per atom in nine of ten, but about one magnetic run in fifty ended in another state."}, "notes": ["A learned potential took the relaxation's first steps, and DFT finished it. No distortion of lower symmetry was looked for, except any that an order of spins or orbitals brings, so the crystal may be unstable against one.", "The values with spin–orbit coupling rest on a further run, with no atom moved and the spins started along c. All the others leave it out. In our tests on four compounds of Pb, formation energies lay 0.12 eV per atom below measured enthalpies on average without the coupling, and 0.03 below with it.", "The hull is built from a list of measured and predicted phases of these elements, in the same method. Most of those were relaxed by a learned potential and then loosely by DFT, which in a few left the potential's cell as it was.", "The energies of the metals with a U, and of O₂, F₂ and Cl₂, each have a shift that is fitted to measured formation enthalpies.", "In our tests on fluorides of Cr and Co, the method favoured the metal's higher valence by about 0.2 eV per metal atom, which bears on the energy above the hull.", "A label such as F1 counts that element's sites, in the structure's order.", "The formation energy is relative to fcc Pb, hcp Mg, Mn's fitted energy and F₂'s fitted energy.", "Our list of phases has no other structure of this formula, so none was compared.", "In our tests on five chlorides and bromides, the gap in r²SCAN with a U was up to 1.5 eV too narrow. We have tested no fluoride, whose gap may be several eV too narrow.", "With spin–orbit coupling a gap in r²SCAN+U is usually too narrow, so it needn't be nearer the real one than the gap without.", "r²SCAN+U can choose the wrong magnetic order, or give one to a crystal that really has none."], "structure": {"cell": {"a": 6.919, "b": 7.141, "c": 6.847}, "sites": [["Pb", "2a", 0, 0, 0], ["Mg", "2d", 0, 0, 0.5], ["Mn", "4l", 0, 0.5, 0.2678], ["F", "4i", 0, 0.3311, 0], ["F", "4j", 0, 0.2919, 0.5], ["F", "8o", 0.2, 0, 0.2925]], "relaxed_in": "r²SCAN+U (U = 1.7 eV on Mn)", "before_relaxation": {"source": "a calculated one from the Alexandria database", "space_group": "Cmmm", "cell": {"a": 7.035, "b": 7.24, "c": 6.914}, "sites": [["Pb", "2a", 0, 0, 0], ["Mg", "2d", 0, 0, 0.5], ["Mn", "4l", 0, 0.5, 0.2673], ["F", "4i", 0, 0.3301, 0], ["F", "4j", 0, 0.2926, 0.5], ["F", "8o", 0.1997, 0, 0.2908]]}}, "values": {"formation_energy_eV_per_atom": -3.024, "energy_above_hull_meV_per_atom": 60, "band_gap_eV": 4.01, "gap_is_direct": false, "least_direct_gap_eV": 4.08, "density_g_per_cm3": 4.84, "volume_Å3_per_atom": 14.1, "magnetic_order": "antiferromagnetic", "kind_of_order_is_decided_in_this_method": true, "net_moment_μB_per_formula_unit": 0.0, "formation_energy_with_spin_orbit_eV_per_atom": -2.992, "band_gap_with_spin_orbit_eV": 3.69, "dimensions_of_bonding": 3, "is_polar": false, "nearest_neighbours_Å": {"Mg–F": 1.98, "Mn–F": 2.08, "Pb–F": 2.36}, "neighbours": {"Pb": "6 F (2 at 2.36 and 4 at 2.43 Å) [PbF₆ octahedron, angles 69 to 111°]", "Mg": "6 F (4 at 1.98 and 2 at 2.08 Å) [MgF₆ octahedron]", "Mn": "6 F (2 at 2.08, 2 at 2.18 and 2 at 2.19 Å) [MnF₆ octahedron, angles 67 to 104°]", "F1": "2 Mn at 2.19 Å and 1 Pb at 2.36 Å", "F2": "1 Mg at 2.08 Å and 2 Mn at 2.18 Å", "F3": "1 Mg at 1.98 Å, 1 Mn at 2.08 Å and 1 Pb at 2.43 Å"}, "shortest_distances_of_other_pairs_Å": {"Mn–Mn": 3.18, "Pb–Mg": 3.42, "Mg–Mn": 3.81, "Pb–Mn": 3.92}, "lowest_mixture_of_other_formulas": [{"formula": "MnF2", "space_group": "P4_2/mnm", "share_of_atoms": 0.5, "formation_energy_eV_per_atom": -2.953, "structure_is_from": "the Materials Project"}, {"formula": "Pb2MgF6", "space_group": "P4_2/ncm", "share_of_atoms": 0.375, "formation_energy_eV_per_atom": -3.002, "structure_is_by_analogy": true}, {"formula": "MgF2", "space_group": "P4_2/mnm", "share_of_atoms": 0.125, "formation_energy_eV_per_atom": -3.849, "structure_is_from": "the Materials Project"}], "energy_above_that_mixture_meV_per_atom": 60}, "notes_on_the_results": {"notes": ["Through its 6 F, Pb shares edges with 2 Mg, and corners with 8 Mn. Through its 6 F, Mg shares edges with 2 Pb, and corners with 8 Mn. Through its 6 F, Mn shares edges with 2 Mn, and corners with 4 Pb and 4 Mg.", "Occupations of the d shells' natural orbitals, out of 1 for each spin, with U = 1.7 eV on Mn: Mn, majority 1.00 × 3, 0.99 × 2 and minority 0.07, 0.06, 0.02 × 3.", "The band gap is indirect, from a point near k = (0.55, 0.02, 0.5) to the zone-boundary point k = (0.5, 0.5, 0). The least direct gap lies at the zone-boundary point k = (0.5, 0.5, 0). Here k is in the reciprocal axes of the conventional cell."]}, "run_times": {"relaxation_and_ground_state": ["The learned potential PET-OMat, first guess at the structure, which DFT may not use (12 atoms): 10 s on 4 vCPUs (Intel Xeon).", "r²SCAN+U single point, 15 runs (spin-polarised): from 11 s (24 atoms, 16 k-points, light settings) to 73 s (12 atoms, 216 k-points) on 4 vCPUs (Intel Xeon), summing to 5.8 min.", "r²SCAN+U relaxation (12 atoms, 72 k-points, spin-polarised, 6 steps): 14 s on 16 vCPUs (Intel Xeon).", "r²SCAN+U single point with band energies, 2 runs (12 atoms, 216 k-points, spin-polarised): 13 s (bands at 41 k-points) and 35 s (bands at 80 k-points) on 16 vCPUs (Intel Xeon).", "r²SCAN+U single point with band energies (12 atoms, 32 k-points, bands at 13 k-points, spin-polarised): 26 s on 4 vCPUs (Intel Xeon).", "r²SCAN+U+SOC single point with band energies, 2 runs (12 atoms, 32 k-points): 8 s (bands at 13 k-points) and 16 s (with a search for the band edges over many further k-points) on 16 vCPUs (Intel Xeon).", "Together these used 48 vCPU-minutes."]}}